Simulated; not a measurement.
{"formula": "Ba8Al10O5(BO3)12", "space_group": "P-1", "property": "point defect", "of": {"defect": "interstitial H"}, "method": {"name": "r²SCAN supercell at one k-point, searched from several starting structures in PBEsol, relaxed in VASP, given its energies by single points in our DFT code, corrected for its size, and set against HSE06's band edges", "program": "VASP 6.6.1 for the supercells' structures, with our DFT code for their energies, our DFT code for the band edges and the permittivity, and pydefect 0.10.1 for the correction", "known_error": "Hydrogen's levels were 0.07 eV from measured ones on average in eight semiconductors, though in wide gaps it came out deep where a shallow state is also seen; formation energies were 0.5 eV off for Schottky and Frenkel pairs, nearly all in halides, and a like calculation of neutral oxygen vacancies was 0.8 eV off. All those tests but the oxygen vacancies' had VASP's energies for the supercells, and not our DFT code's. The cells weren't relaxed again in our DFT code, which would usually change the energies only slightly."}, "notes": ["Charges from +1 to −1 were calculated, in a supercell of 71 atoms whose images lie 9.3 Å apart. There, at one mean-value k-point, away from Γ, VASP relaxed eleven defect structures with PBEsol, and then, with r²SCAN, the best at each charge that the defect held. A relaxation stops, often at its first step in the second functional, once it is predicted to gain under 4 meV more in the first or 8 meV in the second, and that gain is counted. One that runs out of steps may have up to 50 meV left. The size correction (after Kumagai and Oba) uses a static permittivity of 7.8 to 8.7 by axis.", "Only its likeliest places were calculated, so a lower one may have been missed. Only the nearest neighbours are listed, so longer bonds may be left out. HSE06 often makes so wide a gap too narrow, by a few tenths of an eV or, in the widest, by over 2 eV, so levels may lie further from one edge or both than is given, and one just inside the true gap may be missed. The edges' error also passes into the formation energies of charged states, and of those with a shallow or localised carrier.", "The remaining notes are on the crystal's structure and ground state.", "The gap in r²SCAN is typically 20 to 30% too narrow, by our tests."], "structure": {"cell": {"a": 9.255, "b": 9.823, "c": 11.109, "alpha": 76.17, "beta": 73.37, "gamma": 78.04}, "sites": [["Ba", "2i", 0.2764, 0.448, 0.8558], ["Ba", "2i", 0.2891, 0.5565, 0.443], ["Ba", "2i", 0.2897, 0.072, 0.4465], ["Ba", "2i", 0.3041, 0.9251, 0.8476], ["Al", "2i", 0.0481, 0.1605, 0.0073], ["Al", "2i", 0.0797, 0.292, 0.7068], ["Al", "2i", 0.0839, 0.7888, 0.7035], ["Al", "2i", 0.3696, 0.863, 0.2045], ["Al", "2i", 0.3973, 0.3659, 0.1866], ["B", "2i", 0.0605, 0.9243, 0.3369], ["B", "2i", 0.0685, 0.426, 0.3344], ["B", "2i", 0.3195, 0.151, 0.0915], ["B", "2i", 0.3823, 0.6585, 0.0601], ["B", "2i", 0.401, 0.2154, 0.6562], ["B", "2i", 0.4035, 0.7153, 0.645], ["O", "1a", 0, 0, 0], ["O", "2i", 0.0344, 0.562, 0.3595], ["O", "2i", 0.0372, 0.0622, 0.3529], ["O", "2i", 0.053, 0.6355, 0.6663], ["O", "2i", 0.0594, 0.1353, 0.6659], ["O", "2i", 0.0593, 0.2857, 0.8665], ["O", "2i", 0.0746, 0.7686, 0.8643], ["O", "2i", 0.2041, 0.8472, 0.3304], ["O", "2i", 0.214, 0.3568, 0.3209], ["O", "2i", 0.2408, 0.1173, 0.0185], ["O", "2i", 0.2741, 0.3138, 0.6346], ["O", "2i", 0.2756, 0.8153, 0.6274], ["O", "2i", 0.3243, 0.2898, 0.0887], ["O", "2i", 0.3624, 0.7981, 0.0747], ["O", "2i", 0.3814, 0.554, 0.1672], ["O", "2i", 0.3953, 0.0429, 0.1674], ["O", "2i", 0.4039, 0.6351, 0.939], ["O", "2i", 0.4217, 0.5838, 0.6215], ["O", "2i", 0.4371, 0.0916, 0.6162], ["O", "2i", 0.4831, 0.2482, 0.7308], ["O", "2i", 0.4957, 0.2475, 0.3013]], "relaxed_in": "r²SCAN", "starting_structure": "a calculated one from the Materials Project"}, "values": {"host_band_gap_eV": 6.25, "stable_charges": [1, -1], "transition_levels": [{"charges": "+1/-1", "above_valence_band_eV": 3.92, "below_conduction_band_eV": 2.32}], "formation_energy_with_fermi_level_at_valence_band_top_eV": {"+1": -2.09, "-1": 5.76}, "formation_energy_with_fermi_level_in_mid_gap_eV": 1.03, "growth_for_these_energies": {"favours_the_defect": "most", "chemical_potentials_from_elements_at_0_K_eV": {"H": -0.71}, "in_equilibrium_with": ["H₂ gas at 1000 K and 1 bar"]}}, "ground_state": {"method": "r²SCAN", "program": "our DFT code", "energy_above_hull_meV_per_atom": 0, "magnetic_order": "none"}, "notes_on_the_results": {"notes": ["Aligned by the mean electrostatic potential, HSE06's valence-band top lies 0.87 eV below r²SCAN's, and its conduction-band bottom 0.28 eV above r²SCAN's, whose gap is 5.10 eV with the supercell's settings. Unless it is said below, a deep level stays put while those edges move, so its depth changes by that edge's shift.", "The formation energies and levels are from single points in our DFT code with r²SCAN, at the same k-point, on the structures that VASP relaxed: the perfect cell's and the defect's at charges of +1, 0 and −1. The elements' energies are our DFT code's too, as the chemical potentials are. The structures, the spins and the orbitals that decide which states count are VASP's. So are r²SCAN's own gap and band edges above.", "The level (+1/−1) takes more than one electron at once (negative U), and there the charge 0 lies 1.03 eV higher.", "At a charge of +1, it has 1 O at 0.97 Å, and one O atom has moved 1.6 Å towards it. At a charge of −1, it has 1 B at 1.27 Å.", "In r²SCAN the lowest state at a charge of −1 came from the proton's own structure, and lies 0.23 eV below the best from the other starting structures.", "With the Fermi level at the valence-band top, the formation energy is 2.87 eV at a charge of 0. By these runs that charge is never stable.", "H₂ is taken as no richer than at 1000 K and 1 bar, and all else is at 0 K. Steam and hydrogen's other gaseous compounds are counted only as solids at 0 K, so in a crystal that hydrogen reduces easily the true formation energy is higher. With the Fermi level less than 2.09 eV above the valence-band top, or less than 0.49 eV below the conduction-band bottom, its energy is below zero, so it would form until it had pushed the Fermi level back."]}, "run_times": {"this_property": ["Our DFT code, r²SCAN single point (71 atoms, 12 k-points): 17 s on 16 vCPUs (AMD EPYC).", "Our DFT code, HSE06 single point with band energies (71 atoms, 6 k-points, bands at 3 k-points): 6.1 min on 32 vCPUs (AMD EPYC).", "Our DFT code, r²SCAN single point with band energies (71 atoms, 36 k-points, bands at 4 k-points): 32 s on 16 vCPUs (AMD EPYC).", "Our DFT code, r²SCAN DFPT Γ-point phonons, permittivity and Born charges with their ground state (71 atoms, 12 k-points, further k-points of its own for the field's response): 5.9 min on 16 vCPUs (AMD EPYC).", "pydefect, finite-size charge corrections, 13 runs: 2 to 3 s each on 4 vCPUs (AMD EPYC), summing to 27 s.", "Our DFT code, r²SCAN single point, 4 runs (1 k-point): from 19 s (71 atoms) to 36 s (72 atoms, spin-polarised) on 4 vCPUs (Intel Xeon), summing to 1.8 min.", "Its runs, timed or not, include those on the perfect crystal, and any on an element, but not those behind its hull of competing phases."]}}